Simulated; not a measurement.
{"formula": "CaIr2B2", "space_group": "Fddd", "property": "plasma frequency and Fermi velocity", "method": {"name": "r²SCAN", "program": "The DFT code and BoltzTraP2 26.3.1", "known_error": "In our tests on 28 metals, its plasma frequencies missed the measured ones by 13% in the median and were mostly too high, most of all in the magnets Fe and FeSn, at 1.7 and 2.6 times the measured."}, "notes": ["BoltzTraP2 interpolated the bands from 240 irreducible k-points. The sums over the Fermi surface are at 300 K, without spin–orbit coupling. The plasma frequency is Drude's, unscreened. All electrons are taken to have one mean free path λ, which isn't calculated. Correlations that make electrons heavier are left out."], "values": {"plasma_frequency_eV": 2.44, "rms_fermi_velocity_1e5_m_per_s": 4.86, "resistivity_times_mean_free_path_1e-16_ohm_m2": 41.8, "lowest_plasma_frequency_eV": 1.96, "highest_plasma_frequency_eV": 3.01, "resistivity_times_mean_free_path_along_best_axis_1e-16_ohm_m2": 27.8, "resistivity_times_mean_free_path_along_worst_axis_1e-16_ohm_m2": 65.4}, "structure": {"origin_choice": 2, "cell": {"a": 5.949, "b": 9.243, "c": 10.654}, "sites": [["Ca", "8a", 0.125, 0.125, 0.125], ["Ir", "16g", 0.125, 0.125, 0.4947], ["B", "16f", 0.125, 0.4473, 0.125]], "relaxed_in": "r²SCAN", "starting_structure": "a measured one from the Crystallography Open Database"}, "ground_state": {"method": "r²SCAN", "program": "dft", "energy_above_hull_meV_per_atom": 0, "magnetic_order": "none"}, "notes_on_the_results": {"notes": ["The plasma frequency is 3.01 eV along b, 2.23 along a and 1.96 along c, with a root mean square of 2.44.", "The resistivity times λ is 27.8 × 10⁻¹⁶ Ω m² along b, 48.8 along a and 65.4 along c, with a harmonic mean of 41.8."]}, "run_times": {"this_property": ["r²SCAN single point with band energies, 3 runs (10 atoms, 7×7×7 k-mesh): from 6 s (bands at 99 k-points) to 9 s (bands at 320 k-points) on 16 vCPUs, summing to 22 s.", "BoltzTraP2, band interpolation and Boltzmann transport, 2 runs (10 atoms, 4 bands): 5 s (240 irreducible k-points) and 6 s (99 irreducible k-points) on 4 vCPUs (AMD EPYC).", "Together these used 6.6 vCPU-minutes."]}}